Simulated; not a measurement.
{"material": "Pmmn Ag₃Sn(100) on P6₃/mcm Sc₅Si₃(10-10)", "family": "joints between two conductors", "design": {"substrate": "Sc5Si3", "film": "Ag3Sn", "fit": 1}, "method": "One abrupt interface between two stoichiometric slabs in vacuum, at 0 K, with the film strained to the substrate. Indices are on the axes of each space group's standard setting. Each crystal was relaxed beforehand in r²SCAN+rVV10 in VASP. The learned potential PET-MAD ranked its faces and endings, and with D3 chose the arrangement, and but for magnetic metals and some other magnets set the film's thinning and inner displacements and each slab's far face, which DFT holds as they are. r²SCAN+rVV10 in our DFT code (PAW, 480 eV, dipole correction) relaxed up to 6 Å on each side of the interface, and the same atoms of each slab alone, for up to three pairs of endings. The values are those of the pair with the highest work of separation less the cost of its two cuts, which is the potential's less what the bare slabs gain in DFT.", "check_against_measurements": {"summary": "The works were compared with published values for 30 pairs. The 6 pairs of solid elements, whose values rest on estimated surface energies, were 0.27 J/m² off (root mean square), but the 24 of a metal on a carbide, nitride or boride, mostly measured as liquid drops and then raised by 28% (the median by which the solid metals' calculated surface energies exceed their liquids' measured surface tensions), were 1.3 J/m² too high on average, and their differences hardly beat predicting none (1.15 against 1.26 J/m²). The work functions of 41 faces, nearly all of elements, were 0.31 eV off, and 0.11 eV too low on average. Works between other compounds, and the distance, are unchecked. About a fifth of the library was added after this comparison: most of its magnets, ordered alloys and semimetals, every crystal of over 24 atoms, and those with Pr, Nd or a noble gas.", "properties": {"work of separation": {"bar": "missed, with an error in a change of 1.18 J/m², against a bar of 0.45 and 1.44 for predicting no change", "least_change_taken_as_resolved": "1.45 J/m²"}, "contact potential": {"bar": "missed, with an error in a change of 0.41 eV, against a bar of 0.30 and 0.82 for predicting no change", "least_change_taken_as_resolved": "0.45 eV"}}}, "warnings": ["Nothing tests how far the two crystals would react in time, or whether this interface could be grown. Other faces, endings or oxygen contents can give very different values."], "caution": "Some of these results are doubtful; see the notes after them.", "substrate": {"formula": "Sc5Si3", "space_group": "P6_3/mcm", "lattice_lengths_A": [7.882, 7.882, 5.826], "face": "(10-10)", "cells_in_the_ending": 1, "outer_planes_before_relaxing": "Sc₂, Sc₂ at 0.6 Å, Si₂ at 1.0 Å, Si₂ at 2.5 Å", "on_the_relaxed_bare_face": "each element's outermost atom lies at a depth of 0.0 Å for Sc and 0.7 Å for Si", "bare_work_function_eV": 3.13}, "film": {"formula": "Ag3Sn", "space_group": "Pmmn", "lattice_lengths_A": [4.764, 6.022, 5.165], "face": "(100)", "cells_in_the_ending": 1, "outer_planes_before_relaxing": "Ag₃Sn, Ag₃Sn at 2.4 Å", "on_the_relaxed_bare_face": "each element's outermost atom lies at a depth of 0.0 Å for Sn and 0.2 Å for Ag", "note": "The lattice lengths are the unstrained crystal's, and the bare levels the strained film's.", "bare_work_function_eV": 4.5}, "fit": "3 cells of Ag₃Sn(100) on 2 of Sc₅Si₃(10-10), with [010] along [0001], in 91.8 Å² and 124 atoms; the film is strained by +1.7% and −3.2% in the plane and +1.1% along its normal", "values": {"work_of_separation_J_per_m2": 2.38, "shortest_distance_across_A": 2.53, "contact_potential_eV": 1.37}, "standard_errors": {}, "definitions": {"work_of_separation_J_per_m2": "The energy to part the interface into two relaxed slabs, with the film still strained.", "shortest_distance_across_A": "The shortest distance between an atom of the substrate and one of the film.", "contact_potential_eV": "The film's work function less the substrate's, on the bare faces that join."}, "search": ["the learned potential PET-MAD, with D3's dispersion, relaxed 30 placings of 3 pairs of endings, and has a work of separation of 2.65 J/m² for this one", "Sc₅Si₃ ends, before relaxing and in one cell of its face, in Sc₂, Sc₂ at 0.6 Å, Si₂ at 1.0 Å, Si₂ at 2.5 Å", "Ag₃Sn ends, before relaxing and in one cell of its face, in Ag₃Sn, Ag₃Sn at 2.4 Å"], "other_endings": ["in the same DFT with Sc₅Si₃ ending in Si₂, Sc₂ at 0.4 Å, Sc₂ at 1.0 Å, Sc₂Si₂ at 2.7 Å, which ranks 0.24 J/m² behind: contact potential −0.12 eV and work of separation 2.16 J/m², with a bare work function of 4.62 eV for Sc₅Si₃ and Ag–Si nearest across (its joined cell's furthest atom, of Ag, moved 0.55 Å; less sure, for a rearranged bare slab)", "in the same DFT with Sc₅Si₃ ending in Sc₂Si₂, Sc₂ at 1.6 Å, Sc₂ at 2.3 Å, Si₂ at 2.7 Å, which ranks 0.53 J/m² behind: contact potential +1.17 eV and work of separation 1.84 J/m², with a bare work function of 3.33 eV for Sc₅Si₃ and Ag–Si nearest across (its joined cell's furthest atom, of Sn, moved 1.43 Å; less sure, for a rearranged joined cell and a rearranged bare slab)"], "bonding": "shortest distance across 2.53 Å (Ag–Si, the film's atom first); contacts within 1.17 times their covalent radii and 0.7 Å of both atoms' shortest: Ag–Si 3.3 per nm² at 2.53–2.58 Å, Sn–Si 1.1 per nm² at 2.67 Å, Ag–Sc 24.0 per nm² at 2.88–3.26 Å, Sn–Sc 8.7 per nm² at 2.96–3.35 Å", "structure": {"cell_A": [[5.826, 0.0, 0.0], [0.0, 15.765, 0.0], [0.0, 0.0, 38.4]], "symbols": "Sc Sc Si Si Sc Sc Sc Sc Si Si Si Si Sc Sc Sc Sc Sc Sc Si Si Sc Sc Sc Sc Si Si Si Si Sc Sc Sc Sc Sc Sc Si Si Sc Sc Sc Sc Si Si Si Si Sc Sc Sc Sc Sc Sc Si Si Sc Sc Sc Sc Si Si Si Si Sc Sc Sc Sc Ag Ag Ag Sn Ag Ag Ag Sn Ag Ag Ag Sn Ag Ag Ag Sn Ag Ag Ag Sn Ag Ag Ag Sn Ag Ag Ag Sn Ag Ag Ag Sn Ag Ag Ag Sn Ag Ag Ag Sn Ag Ag Ag Sn Ag Ag Ag Sn Ag Ag Ag Sn Ag Ag Ag Sn Ag Ag Ag Sn", "substrate_atoms": 64, "positions_from_the_learned_potential_A": [[4.37, 6.18, 7.21], [1.46, 1.7, 7.22], [4.37, 0.97, 7.32], [1.45, 6.91, 7.32], [4.37, 2.97, 8.94], [1.46, 4.91, 8.94], [0.0, 15.76, 9.53], [2.91, 0.0, 9.53], [1.46, 2.41, 9.87], [4.37, 5.48, 9.86], [4.37, 1.56, 11.39], [1.46, 6.33, 11.39], [0.0, 3.94, 11.78], [2.91, 3.94, 11.78], [1.46, 0.95, 12.4], [4.37, 6.93, 12.4], [4.37, 1.9, 14.05], [1.46, 5.98, 14.05], [4.37, 4.77, 14.05], [1.46, 3.11, 14.05], [4.38, 6.94, 15.69], [1.46, 0.94, 15.69], [5.82, 3.93, 16.3], [2.91, 3.96, 16.32], [1.43, 6.33, 16.74], [4.36, 1.55, 16.75], [4.39, 5.48, 18.09], [1.46, 2.39, 18.07], [5.82, 7.88, 18.59], [2.92, 7.84, 18.57], [1.39, 4.85, 19.16], [4.32, 3.02, 19.18], [4.37, 14.07, 7.21], [1.46, 9.59, 7.22], [4.37, 8.86, 7.32], [1.45, 14.79, 7.32], [4.37, 10.86, 8.94], [1.46, 12.79, 8.94], [0.0, 7.88, 9.53], [2.91, 7.89, 9.53], [1.46, 10.29, 9.87], [4.37, 13.36, 9.86], [4.37, 9.44, 11.39], [1.46, 14.21, 11.39], [0.0, 11.83, 11.78], [2.91, 11.82, 11.78], [1.46, 8.83, 12.4], [4.37, 14.81, 12.4], [4.37, 9.79, 14.05], [1.46, 13.86, 14.05], [4.37, 12.65, 14.05], [1.46, 10.99, 14.05], [4.37, 14.83, 15.69], [1.46, 8.81, 15.67], [0.0, 11.82, 16.29], [2.92, 11.85, 16.29], [1.44, 14.23, 16.74], [4.36, 9.43, 16.74], [4.39, 13.37, 18.08], [1.49, 10.27, 18.0], [5.82, 0.02, 18.61], [2.92, 15.75, 18.6], [1.46, 12.75, 19.14], [4.37, 10.89, 19.14], [4.42, 3.94, 30.97], [0.06, 6.51, 30.92], [2.96, 6.51, 30.92], [1.51, 3.91, 31.19], [1.51, 7.43, 28.56], [0.09, 4.79, 28.57], [2.94, 4.79, 28.57], [4.42, 7.41, 28.54], [4.43, 3.94, 26.14], [0.05, 6.51, 26.14], [2.97, 6.5, 26.14], [1.51, 3.89, 26.14], [2.9, 7.93, 23.65], [1.43, 5.43, 23.75], [4.33, 5.44, 23.75], [5.77, 7.87, 23.42], [5.72, 3.84, 21.79], [1.61, 6.88, 21.18], [4.55, 6.08, 20.59], [2.82, 4.1, 21.7], [4.42, 9.19, 30.97], [0.06, 11.77, 30.92], [2.96, 11.77, 30.92], [1.51, 9.17, 31.19], [1.51, 12.68, 28.56], [0.09, 10.04, 28.57], [2.94, 10.04, 28.57], [4.42, 12.67, 28.54], [4.43, 9.19, 26.14], [0.05, 11.76, 26.14], [2.97, 11.75, 26.14], [1.51, 9.14, 26.14], [1.47, 13.14, 23.66], [1.47, 10.39, 23.68], [4.39, 10.36, 23.67], [4.37, 13.11, 23.68], [4.21, 8.82, 21.16], [5.82, 11.81, 21.63], [2.93, 11.75, 21.62], [1.41, 9.69, 20.61], [4.42, 14.45, 30.97], [0.06, 1.26, 30.92], [2.96, 1.26, 30.92], [1.51, 14.42, 31.19], [1.51, 2.17, 28.56], [0.09, 15.3, 28.57], [2.94, 15.3, 28.57], [4.42, 2.16, 28.54], [4.43, 14.45, 26.14], [0.05, 1.25, 26.14], [2.97, 1.24, 26.14], [1.51, 14.4, 26.14], [1.5, 2.29, 23.62], [0.02, 15.6, 23.58], [2.94, 15.6, 23.57], [4.41, 2.31, 23.81], [4.35, 13.91, 20.55], [1.45, 1.88, 20.55], [4.4, 0.91, 21.17], [1.47, 14.87, 21.2]], "relaxed_positions_A": [[4.37, 6.18, 7.21], [1.46, 1.7, 7.22], [4.37, 0.97, 7.32], [1.45, 6.91, 7.32], [4.37, 2.97, 8.94], [1.46, 4.91, 8.94], [0.0, 15.76, 9.53], [2.91, 0.0, 9.53], [1.46, 2.41, 9.87], [4.37, 5.48, 9.86], [4.37, 1.56, 11.39], [1.46, 6.33, 11.39], [0.0, 3.94, 11.78], [2.91, 3.94, 11.78], [1.46, 0.95, 12.4], [4.37, 6.93, 12.4], [4.37, 1.9, 14.05], [1.46, 5.98, 14.05], [4.37, 4.77, 14.05], [1.46, 3.11, 14.05], [4.38, 6.93, 15.71], [1.46, 0.94, 15.7], [5.82, 3.92, 16.32], [2.91, 3.96, 16.34], [1.42, 6.32, 16.76], [4.35, 1.56, 16.77], [4.39, 5.48, 18.1], [1.46, 2.4, 18.09], [5.83, 7.9, 18.59], [2.92, 7.84, 18.58], [1.39, 4.85, 19.17], [4.33, 3.03, 19.2], [4.37, 14.07, 7.21], [1.46, 9.59, 7.22], [4.37, 8.86, 7.32], [1.45, 14.79, 7.32], [4.37, 10.86, 8.94], [1.46, 12.79, 8.94], [0.0, 7.88, 9.53], [2.91, 7.89, 9.53], [1.46, 10.29, 9.87], [4.37, 13.36, 9.86], [4.37, 9.44, 11.39], [1.46, 14.21, 11.39], [0.0, 11.83, 11.78], [2.91, 11.82, 11.78], [1.46, 8.83, 12.4], [4.37, 14.81, 12.4], [4.37, 9.79, 14.05], [1.46, 13.86, 14.05], [4.37, 12.65, 14.05], [1.46, 10.99, 14.05], [4.37, 14.83, 15.7], [1.46, 8.81, 15.67], [-0.0, 11.82, 16.3], [2.92, 11.85, 16.29], [1.44, 14.21, 16.77], [4.35, 9.43, 16.76], [4.39, 13.36, 18.07], [1.49, 10.26, 18.0], [5.82, 0.03, 18.6], [2.92, 15.75, 18.59], [1.46, 12.72, 19.14], [4.37, 10.89, 19.15], [4.41, 3.95, 30.98], [0.05, 6.52, 30.93], [2.95, 6.52, 30.93], [1.5, 3.92, 31.2], [1.5, 7.43, 28.57], [0.08, 4.79, 28.58], [2.93, 4.8, 28.58], [4.41, 7.42, 28.55], [4.42, 3.94, 26.15], [0.04, 6.51, 26.15], [2.96, 6.51, 26.15], [1.5, 3.89, 26.15], [2.89, 7.95, 23.66], [1.42, 5.45, 23.78], [4.34, 5.46, 23.77], [5.78, 7.89, 23.45], [5.73, 3.84, 21.8], [1.6, 6.89, 21.19], [4.56, 6.07, 20.6], [2.82, 4.09, 21.74], [4.41, 9.2, 30.98], [0.05, 11.77, 30.93], [2.95, 11.78, 30.93], [1.5, 9.18, 31.2], [1.5, 12.69, 28.57], [0.08, 10.05, 28.58], [2.93, 10.05, 28.58], [4.41, 12.68, 28.55], [4.42, 9.2, 26.15], [0.04, 11.77, 26.15], [2.96, 11.76, 26.15], [1.5, 9.15, 26.15], [1.48, 13.14, 23.68], [1.46, 10.41, 23.7], [4.37, 10.37, 23.68], [4.38, 13.11, 23.73], [4.22, 8.83, 21.15], [5.82, 11.81, 21.65], [2.94, 11.76, 21.64], [1.42, 9.71, 20.61], [4.41, 14.45, 30.98], [0.05, 1.26, 30.93], [2.95, 1.27, 30.93], [1.5, 14.43, 31.2], [1.5, 2.18, 28.57], [0.08, 15.3, 28.58], [2.93, 15.31, 28.58], [4.41, 2.17, 28.55], [4.42, 14.45, 26.15], [0.04, 1.26, 26.15], [2.96, 1.25, 26.15], [1.5, 14.4, 26.15], [1.49, 2.3, 23.64], [0.03, 15.6, 23.57], [2.95, 15.61, 23.57], [4.4, 2.31, 23.83], [4.35, 13.9, 20.54], [1.46, 1.86, 20.58], [4.41, 0.9, 21.17], [1.49, 14.84, 21.2]], "largest_force_eV_per_A": 0.027}, "notes_on_the_results": {"warnings": ["The joined cell has rearranged, moving an atom of Ag in Ag₃Sn by 1.8 Å, and another search could end elsewhere.", "Alone, the slab of Ag₃Sn has rearranged, moving an atom of Sn by 2.9 Å. Its bare levels are that slab's, and the work is measured against it."]}, "run_times": ["structure search with the learned potential PET-MAD and D3 (124 atoms): 190 s on 16 vCPUs (Intel Xeon).", "r²SCAN+rVV10 relaxation of a slab in our DFT code, 7 runs (60 to 124 atoms): 45 to 617 s each on 16 vCPUs (AMD EPYC, Intel Xeon).", "r²SCAN+rVV10 single point of a slab in our DFT code, 7 runs (60 to 124 atoms): 27 to 384 s each on 16 vCPUs (AMD EPYC, Intel Xeon)."]}